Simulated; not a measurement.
{"formula": "SrLa2S2F4", "space_group": "I4/mmm", "property": "point defect", "of": {"defect": "Cl on S's site"}, "method": {"name": "r²SCAN supercell at one k-point, searched from several starting structures in PBEsol, relaxed in VASP, given its energies by single points in our DFT code, corrected for its size, and set against HSE06's band edges", "program": "VASP 6.6.1 for the supercells' structures, with our DFT code for their energies, our DFT code for the band edges and the permittivity, and pydefect 0.10.1 for the correction", "known_error": "Twenty donors' levels were 0.15 eV from measured ones on average, but the seven deeper than 0.1 eV were 0.4 off and the worst 1.4; formation energies were 0.5 eV off for Schottky and Frenkel pairs, nearly all in halides, and a like calculation of neutral oxygen vacancies was 0.8 eV off. All those tests but the oxygen vacancies' had VASP's energies for the supercells, and not our DFT code's. The cells weren't relaxed again in our DFT code, which would usually change the energies only slightly."}, "notes": ["Charges from +1 to −1 were calculated, in a supercell of 81 atoms whose images lie 12.2 Å apart. There, at one mean-value k-point, away from Γ, VASP relaxed ten defect structures with PBEsol, and then, with r²SCAN, the best at each charge that the defect held. A relaxation stops, often at its first step in the second functional, once it is predicted to gain under 4 meV more in the first or 8 meV in the second, and that gain is counted. One that runs out of steps may have up to 50 meV left. The size correction (after Kumagai and Oba) uses a static permittivity of 11.3 to 14.9 by axis.", "The remaining notes are on the crystal's structure and ground state.", "The gap in r²SCAN is typically 20 to 30% too narrow, by our tests."], "caution": "Some of these results are doubtful; see the notes after them.", "structure": {"cell": {"a": 4.062, "c": 19.747}, "sites": [["Sr", "2a", 0, 0, 0], ["La", "4e", 0, 0, 0.345], ["S", "4e", 0, 0, 0.1966], ["F", "8g", 0, 0.5, 0.0726]], "relaxed_in": "r²SCAN", "starting_structure": "a calculated one, made by putting other elements into a structure from the Materials Project or the Crystallography Open Database and relaxing it with the learned potential PET-OMat"}, "values": {"host_band_gap_eV": 2.75, "stable_charges": [1, 0], "further_charges_may_be_stable": true, "transition_levels": [{"charges": "+1/0", "above_valence_band_eV": 2.7, "below_conduction_band_eV": 0.04, "kind": "shallow donor"}], "formation_energy_with_fermi_level_at_valence_band_top_eV": {"+1": -2.37, "0": 0.34}, "formation_energy_with_fermi_level_in_mid_gap_eV": -0.99, "growth_for_these_energies": {"favours_the_defect": "most", "chemical_potentials_from_elements_at_0_K_eV": {"Cl": -3.61, "S": -3.35}, "in_equilibrium_with": ["solid SrF₂ from the Materials Project", "solid LaSF from the Materials Project", "solid LaS from the Materials Project", "solid SrClF from the Materials Project", "solid La₂SF₄ from OQMD"]}}, "ground_state": {"method": "r²SCAN", "program": "our DFT code", "energy_above_hull_meV_per_atom": 1, "magnetic_order": "none"}, "notes_on_the_results": {"notes": ["Aligned by the mean electrostatic potential, HSE06's valence-band top lies 0.33 eV below r²SCAN's, and its conduction-band bottom 0.18 eV above r²SCAN's, whose gap is 2.24 eV with the supercell's settings. Unless it is said below, a deep level stays put while those edges move, so its depth changes by that edge's shift.", "The formation energies and levels are from single points in our DFT code with r²SCAN, at the same k-point, on the structures that VASP relaxed: the perfect cell's and the defect's at a charge of +1. The elements' energies are our DFT code's too, as the chemical potentials are. The structures, the spins, the orbitals that decide which states count and the band masses are VASP's. So are r²SCAN's own gap and band edges above.", "The level (+1/0) is shallow: no deeper state of its electron was found by a search that began in PBEsol, and a hydrogen-like model with a calculated band mass of 0.58 free-electron masses binds it by roughly 0.042 eV.", "At a charge of +1, it has 5 La at 3.06 Å, 4 F at 3.12 Å and 4 S at 3.52 Å, where S had 5 La at 2.93 to 2.99 Å, 4 F at 3.18 Å and 4 S at 3.56 Å.", "Much of the conduction-band bottom lies on La, whose 4f levels r²SCAN misplaces, so the defect's levels are less sure than usual. At a charge of −1 the extra electrons spread widely from each of the search's usual starting structures that settled in PBEsol, whose conduction band lies too low. So four distorted starting structures were relaxed again at a k-point where that band lies 0.61 eV higher. None gave a settled structure with those electrons localised in the gap. A DX centre isn't ruled out.", "Cl₂ and F₂ are taken as no richer than at 1000 K and 1 bar, and all else is at 0 K. With the Fermi level less than 2.37 eV above the valence-band top its energy is below zero, so it would form until it had pushed the Fermi level back.", "Only the nearest neighbours are listed, so longer bonds may be left out. HSE06 often makes so wide a gap too narrow, by a few tenths of an eV or, in the widest, by over 2 eV, so levels may lie further from one edge or both than is given, and one just inside the true gap may be missed. The edges' error also passes into the formation energies of charged states, and of those with a shallow or localised carrier."]}, "run_times": {"this_property": ["Our DFT code, r²SCAN single point (9 atoms, 64 k-points): 6 s on 4 vCPUs (Intel Xeon).", "Our DFT code, HSE06 single point with band energies (9 atoms, 64 k-points, bands at 1 k-point): 9.2 min on 16 vCPUs (Intel Xeon).", "Our DFT code, r²SCAN single point with band energies (9 atoms, 147 k-points, bands at 4 k-points): 8 s on 4 vCPUs (Intel Xeon).", "Our DFT code, r²SCAN DFPT Γ-point phonons, permittivity and Born charges with their ground state (9 atoms, 100 k-points, further k-points of its own for the field's response): 20 s on 16 vCPUs (AMD EPYC).", "pydefect, finite-size charge corrections, 10 runs: 2 to 4 s each on 4 vCPUs, summing to 26 s.", "Our DFT code, r²SCAN single point, 2 runs (81 atoms, 1 k-point): 49 s and 69 s (charged cell) on 4 vCPUs (Intel Xeon).", "Its runs, timed or not, include those on the perfect crystal, and any on an element, but not those behind its hull of competing phases."]}}